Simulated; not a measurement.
{"title": "Infrared bands before and after a step. First ligand exchange, on amorphous InGaZnO₄ with 6.9 OH per nm²: AlMe₃ monomer binds at O–H and loses Me as CH₄", "sort": "first ligand exchange", "process": "Steps of this sort occur in a precursor's half-cycle of atomic layer deposition. These molecules and this surface are one of many combinations that were calculated for comparison, and need not be a working process.", "equation": "O–H* + AlMe₃ → O–AlMe₂* + CH₄", "notation": "A star marks what is bound to the surface. Me is methyl. AlMe₃ arrives as a monomer.", "surface": "amorphous InGaZnO₄ with 6.9 OH per nm²", "molecules": ["AlMe₃, trimethylaluminium (TMA)", "CH₄, methane"], "series": [{"series": "on several surfaces: AlMe₃ monomer binds at X–H and loses Me as CH₄", "what_changes": "the surface", "here": "amorphous InGaZnO₄ with 6.9 OH per nm²"}, {"series": "on amorphous InGaZnO₄ with 6.9 OH per nm²: MMe₃ binds at O–H and loses Me as CH₄", "what_changes": "the central atom M", "here": "Al (monomer)"}], "method": {"structures": "The slab was cut from a glass that the learned potential PET-MAD-S 1.6 quenched from the melt, and that r²SCAN+rVV10 relaxed to zero stress. Its lower part is held, and carries three split water molecules. That potential placed the water, and annealed the slab, and r²SCAN+rVV10 then chose among several forms. This is one patch of 1.2 nm² of one glass, whose sites differ from each other and from other patches'. A learned potential (or in a few steps a rule) proposed the step's product, and r²SCAN+rVV10 in our DFT code relaxed it and the surface before the step. Lower forms may exist. The periodic cell is 10.83 by 10.76 Å at 88°, with about 10 Å of vacuum along z. For this record each method relaxed all but the 49 held atoms again, in that same cell, by our quasi-Newton optimiser on VASP's forces, to 0.015 eV/Å unless a doubt says otherwise.", "dft": "Plane-wave PAW DFT in VASP 6.6.1, with a cutoff of 520 eV, the Γ point alone, Gaussian smearing of 0.01 eV, a dipole correction, and no spin unless a note says so. A value is r²SCAN+rVV10's unless it names another method.", "vibrations": "Each method's force constants are from central differences of its forces, at ±0.03 Å, or ±0.015 Å for an H on C, N, O, F or another H. Only the atoms whose positions are listed move: the added and the reacting groups, some other groups whose bond to H the step stretches, shortens or turns, and some of the atoms that hold them. The others are held in place, and atoms that a translation of the slab relates share their constants.", "bands": "A band gathers nearby modes with one assignment, and gives their summed intensity and their mean wavenumber, weighted by the intensities of r²SCAN+rVV10's modes. Another method's modes, and those with every moving H replaced by D, are matched by overlap, and left out where that is poor. Modes under 300 cm⁻¹ aren't given, nor the slab's own, nor most that are dark because like groups move out of phase. A band's coupling is the kinetic energy that the held neighbours would have as free masses, as a share of its own. It's stated from 4%, where the band is less sure, and the band is left out from 8%, or from 30% for a ligand's own motion. Some that are given still lie among the slab's own phonons, and would mix with them.", "assignments": "Our code makes the assignments, by each bond's share of the potential energy and the bends' kinetic energies. Shares are rough for bends, and for bonds in a ring or a bridge, so a name with a share under half is unsure too. “On” lists a group's bonded neighbours, and a dash says nothing of a bond's order. Symmetric and antisymmetric compare a bridge's bonds to like atoms, and otherwise the like bonds of the atom that is named first. A skeletal bend changes the directions of the named atom's bonds to heavy atoms. Its share is scaled down above 1100 cm⁻¹, where such motion is mostly recoil. A group is called hydrogen-bonded if its H points towards a C, N, O or F within 2.2 Å, and weakly so within 2.6 Å. Those limits are 2.3 and 2.9 Å for a heavier chalcogen or halogen, and 1.8 and 2.05 Å for a hydride. A force constant is the Cartesian one between the bond's two atoms, along the bond, and not a valence one.", "intensities": "An intensity is the usual double-harmonic one, per mole of cells, for only the named directions of the field. The normal one is from the slope of the whole cell's dipole, so it includes the slab's screening, and is that for a field in the vacuum. That slope is found from the forces in fields of ±0.1 V/Å in PBEsol, and otherwise from the displacements. The in-plane one sums both directions, from PBEsol's Born charges by perturbation theory, with no dipole correction. These are rough on so few k-points, and what their sum misses zero by is taken off the slab's own heavy atoms.", "anharmonicity": "“With anharmonicity” is an estimate for stretches of H, which takes each bond as a Morse oscillator whose exponent is from DFT's forces at ±0.06 Å, with one exponent for all of a carbon's H. It's rough for hydrogen-bonded groups."}, "known_errors": ["Against 27 measured bands of groups on oxides and nitrides, mostly as powders or films, r²SCAN+rVV10's wavenumbers (with anharmonicity for stretches of H, and otherwise harmonic) are a median 1.5% off, or 27 cm⁻¹, with 11 too high. 25 are within 6%, and the worst is 9% off. Of 24 differences of 20 cm⁻¹ or more between like bands, 19 have the right sign, and their median error is 60%. 2 more measured bands couldn't be matched with a calculated one. 1 hadn't finished, and couldn't turn the verdict. That missed our marks, which were a median of 2.5%, nine in ten within 6%, four signs in five, and differences to 50%.", "Intensities weren't checked on surfaces. In 21 measured bands of 8 small gases, r²SCAN+rVV10's are a median 18% off, and lie between 0.7 and 1.6 times the measured ones, which are themselves unsure by 10 to 20%.", "On 10 structures, letting one more shell of atoms move moved the bands above 1200 cm⁻¹ by a median of under 0.1% (at most 0.9%), and moved or split the lower ones by a median 0.7% (at most 7.4%). The former's intensities of over 10 km/mol changed by a median of under 1% (at most 87%).", "On 10 structures, a cutoff of 800 eV with finer grids (or on a metal a finer k-mesh and semicore shells) moved the bands above 1200 cm⁻¹ by a median 0.4% (at most 0.9%), and moved or split the lower ones by a median 0.2% (at most 2.1%). The former's intensities of over 10 km/mol changed by a median 3% (at most 25%).", "Wavenumbers are unscaled, and are for this one structure at rest, with its periodic images moving in phase. Overtones, Fermi resonances, line widths, temperature, other conformers and sites, and coupling to groups that are held are all left out."], "before_the_step": {"moving_atoms": "Ga₂H₇O₈", "modes_given": "20 of 51", "bands": [{"assignment": "O–H stretch of OH on Ga", "at": "O97", "modes": 1, "harmonic_per_cm": {"r²SCAN+rVV10": 3814, "rev-vdW-DF2": 3670, "PBEsol": 3717}, "with_anharmonicity_per_cm": 3628, "harmonic_with_D_per_cm": 2776, "bond_Å": {"r²SCAN+rVV10": 0.961, "rev-vdW-DF2": 0.973, "PBEsol": 0.971}, "force_constant_eV_per_Å2": 50.2}, {"assignment": "O–H stretch of OH on Ga and In", "at": "O76 O82", "modes": 2, "harmonic_per_cm": {"r²SCAN+rVV10": 3788, "rev-vdW-DF2": 3656, "PBEsol": 3684}, "range_per_cm": [3772, 3804], "by_field_per_cm": {"normal": 3794, "in_plane": 3782}, "with_anharmonicity_per_cm": 3602, "harmonic_with_D_per_cm": 2758, "bond_Å": {"r²SCAN+rVV10": 0.963, "rev-vdW-DF2": 0.974, "PBEsol": 0.974}, "force_constant_eV_per_Å2": 49.3}, {"assignment": "O–H stretch of OH on two Zn", "at": "O61", "modes": 1, "harmonic_per_cm": {"r²SCAN+rVV10": 3762, "rev-vdW-DF2": 3507, "PBEsol": 3642}, "with_anharmonicity_per_cm": 3573, "harmonic_with_D_per_cm": 2739, "bond_Å": {"r²SCAN+rVV10": 0.965, "rev-vdW-DF2": 0.982, "PBEsol": 0.976}, "force_constant_eV_per_Å2": 48.8}, {"assignment": "O–H stretch of weakly hydrogen-bonded OH on Ga", "at": "O66", "modes": 1, "harmonic_per_cm": {"r²SCAN+rVV10": 3688, "rev-vdW-DF2": 3661, "PBEsol": 3478}, "with_anharmonicity_per_cm": 3491, "harmonic_with_D_per_cm": 2685, "normal_intensity_km_per_mol": {"r²SCAN+rVV10": 0.9, "rev-vdW-DF2": 5.8, "PBEsol": 0.0}, "bond_Å": {"r²SCAN+rVV10": 0.969, "rev-vdW-DF2": 0.974, "PBEsol": 0.985}, "force_constant_eV_per_Å2": 47.1, "hydrogen_bond": "2.21 Å from H to O"}, {"assignment": "O–H stretch of hydrogen-bonded OH on In and Zn", "at": "O100", "modes": 1, "harmonic_per_cm": {"r²SCAN+rVV10": 3684, "rev-vdW-DF2": 3482, "PBEsol": 3449}, "with_anharmonicity_per_cm": 3484, "harmonic_with_D_per_cm": 2683, "bond_Å": {"r²SCAN+rVV10": 0.968, "rev-vdW-DF2": 0.983, "PBEsol": 0.986}, "force_constant_eV_per_Å2": 47.0, "hydrogen_bond": "2.15 Å from H to O"}, {"assignment": "O–H stretch of hydrogen-bonded OH on Ga and In", "at": "O103", "modes": 1, "harmonic_per_cm": {"r²SCAN+rVV10": 3369, "rev-vdW-DF2": 3225, "PBEsol": 3112}, "with_anharmonicity_per_cm": 3111, "harmonic_with_D_per_cm": 2458, "bond_Å": {"r²SCAN+rVV10": 0.983, "rev-vdW-DF2": 0.995, "PBEsol": 1.003}, "force_constant_eV_per_Å2": 40.0, "hydrogen_bond": "1.81 Å from H to O"}, {"assignment": "bend of OH on Ga and In", "at": "O103", "modes": 1, "harmonic_per_cm": {"r²SCAN+rVV10": 1052, "rev-vdW-DF2": 1042, "PBEsol": 1073}, "harmonic_with_D_per_cm": 778}, {"assignment": "bend of OH on Ga", "at": "O66", "modes": 1, "harmonic_per_cm": {"r²SCAN+rVV10": 987, "rev-vdW-DF2": 872, "PBEsol": 1018}, "harmonic_with_D_per_cm": 732}, {"assignment": "bend of OH on Ga and In", "at": "O76", "modes": 1, "harmonic_per_cm": {"r²SCAN+rVV10": 948, "rev-vdW-DF2": 919, "PBEsol": 923}, "harmonic_with_D_per_cm": 715}, {"assignment": "bend of OH on In and Zn", "at": "O100", "modes": 1, "harmonic_per_cm": {"r²SCAN+rVV10": 862, "rev-vdW-DF2": 887, "PBEsol": 893}, "harmonic_with_D_per_cm": 641, "normal_intensity_km_per_mol": {"r²SCAN+rVV10": 1.9, "rev-vdW-DF2": 1.5, "PBEsol": 0.4}}, {"assignment": "bend of OH on Ga", "at": "O97", "modes": 1, "harmonic_per_cm": {"r²SCAN+rVV10": 827, "rev-vdW-DF2": 825, "PBEsol": 814}}, {"assignment": "bend of OH on Ga and In", "at": "O82 O103", "modes": 2, "harmonic_per_cm": {"r²SCAN+rVV10": 810, "rev-vdW-DF2": 797, "PBEsol": 809}, "range_per_cm": [800, 815], "harmonic_with_D_per_cm": 617}, {"assignment": "bend of OH on two Zn", "at": "O61", "modes": 1, "harmonic_per_cm": {"r²SCAN+rVV10": 767, "PBEsol": 762}, "harmonic_with_D_per_cm": 567}, {"assignment": "Ga–O stretch of OH on Ga", "at": "O66", "modes": 1, "harmonic_per_cm": {"r²SCAN+rVV10": 683, "rev-vdW-DF2": 641, "PBEsol": 669}, "harmonic_with_D_per_cm": 669, "bond_Å": {"r²SCAN+rVV10": 1.789, "rev-vdW-DF2": 1.807, "PBEsol": 1.786}, "force_constant_eV_per_Å2": 19.8}, {"assignment": "Ga–O stretch of OH on Ga", "at": "O97", "share_percent": 49, "mixed_with": "bend of OH on two Zn (39%)", "modes": 2, "harmonic_per_cm": {"r²SCAN+rVV10": 619, "PBEsol": 615}, "range_per_cm": [616, 635], "by_field_per_cm": {"normal": 622, "in_plane": 616}, "bond_Å": {"r²SCAN+rVV10": 1.824, "rev-vdW-DF2": 1.84, "PBEsol": 1.829}, "force_constant_eV_per_Å2": 16.5}, {"assignment": "bend of OH on In and Zn", "at": "O100", "coupling_percent": 7, "modes": 1, "harmonic_per_cm": {"r²SCAN+rVV10": 589, "rev-vdW-DF2": 648, "PBEsol": 680}, "harmonic_with_D_per_cm": 454}, {"assignment": "torsion of OH on Ga", "at": "O66", "modes": 1, "harmonic_per_cm": {"r²SCAN+rVV10": 522, "PBEsol": 576}, "harmonic_with_D_per_cm": 381}], "strongest_left_out_for_their_coupling": ["bend of OH on Ga and In", "In–O stretch of OH on Ga and In", "Ga–O stretch of OH on Ga and In", "symmetric Zn–O stretch of OH on two Zn", "In–O stretch of OH on In and Zn", "antisymmetric Zn–O stretch of OH on two Zn"]}, "after_the_step": {"moving_atoms": "AlGa₃InC₂H₁₂O₈", "modes_given": "42 of 81", "bands": [{"assignment": "O–H stretch of OH on Al and In", "at": "O100", "modes": 1, "harmonic_per_cm": {"r²SCAN+rVV10": 3839, "rev-vdW-DF2": 3704, "PBEsol": 3735}, "with_anharmonicity_per_cm": 3653, "harmonic_with_D_per_cm": 2796, "bond_Å": {"r²SCAN+rVV10": 0.96, "rev-vdW-DF2": 0.971, "PBEsol": 0.97}, "force_constant_eV_per_Å2": 50.7}, {"assignment": "O–H stretch of OH on Ga and In", "at": "O82", "modes": 1, "harmonic_per_cm": {"r²SCAN+rVV10": 3807, "rev-vdW-DF2": 3662, "PBEsol": 3687}, "with_anharmonicity_per_cm": 3621, "harmonic_with_D_per_cm": 2772, "bond_Å": {"r²SCAN+rVV10": 0.962, "rev-vdW-DF2": 0.974, "PBEsol": 0.974}, "force_constant_eV_per_Å2": 49.9}, {"assignment": "O–H stretch of OH on Ga", "at": "O66", "modes": 1, "harmonic_per_cm": {"r²SCAN+rVV10": 3800, "rev-vdW-DF2": 3671, "PBEsol": 3701}, "with_anharmonicity_per_cm": 3614, "harmonic_with_D_per_cm": 2767, "bond_Å": {"r²SCAN+rVV10": 0.962, "rev-vdW-DF2": 0.973, "PBEsol": 0.973}, "force_constant_eV_per_Å2": 49.9}, {"assignment": "O–H stretch of weakly hydrogen-bonded OH on Ga", "at": "O97", "modes": 1, "harmonic_per_cm": {"r²SCAN+rVV10": 3763, "rev-vdW-DF2": 3633, "PBEsol": 3602}, "with_anharmonicity_per_cm": 3573, "harmonic_with_D_per_cm": 2739, "bond_Å": {"r²SCAN+rVV10": 0.964, "rev-vdW-DF2": 0.975, "PBEsol": 0.978}, "force_constant_eV_per_Å2": 48.6, "hydrogen_bond": "2.48 Å from H to C"}, {"assignment": "O–H stretch of hydrogen-bonded OH on two Zn", "at": "O61", "modes": 1, "harmonic_per_cm": {"r²SCAN+rVV10": 3583, "rev-vdW-DF2": 3361, "PBEsol": 3307}, "with_anharmonicity_per_cm": 3374, "harmonic_with_D_per_cm": 2609, "bond_Å": {"r²SCAN+rVV10": 0.974, "rev-vdW-DF2": 0.99, "PBEsol": 0.995}, "force_constant_eV_per_Å2": 44.2, "hydrogen_bond": "2.04 Å from H to O"}, {"assignment": "O–H stretch of hydrogen-bonded OH on Ga and In", "at": "O103", "modes": 1, "harmonic_per_cm": {"r²SCAN+rVV10": 3444, "rev-vdW-DF2": 3286, "PBEsol": 3235}, "with_anharmonicity_per_cm": 3203, "harmonic_with_D_per_cm": 2511, "bond_Å": {"r²SCAN+rVV10": 0.979, "rev-vdW-DF2": 0.992, "PBEsol": 0.996}, "force_constant_eV_per_Å2": 41.6, "hydrogen_bond": "1.84 Å from H to O"}, {"assignment": "antisymmetric C–H stretch of CH₃ on Al", "at": "C107 C115", "modes": 4, "harmonic_per_cm": {"r²SCAN+rVV10": 3060, "rev-vdW-DF2": 2977, "PBEsol": 3004}, "range_per_cm": [3055, 3067], "with_anharmonicity_per_cm": 2931, "harmonic_with_D_per_cm": 2260, "normal_intensity_km_per_mol": {"r²SCAN+rVV10": 23, "rev-vdW-DF2": 20, "PBEsol": 12}, "in_plane_intensity_km_per_mol": {"PBEsol": 73}, "bond_Å": {"r²SCAN+rVV10": 1.097, "rev-vdW-DF2": 1.105, "PBEsol": 1.107}, "force_constant_eV_per_Å2": 29.3}, {"assignment": "symmetric C–H stretch of CH₃ on Al", "at": "C107 C115", "modes": 2, "harmonic_per_cm": {"r²SCAN+rVV10": 2979, "rev-vdW-DF2": 2902, "PBEsol": 2914}, "range_per_cm": [2975, 2985], "by_field_per_cm": {"normal": 2985, "in_plane": 2978}, "with_anharmonicity_per_cm": 2850, "harmonic_with_D_per_cm": 2140, "normal_intensity_km_per_mol": {"r²SCAN+rVV10": 5.5, "rev-vdW-DF2": 4.5, "PBEsol": 4.1}, "in_plane_intensity_km_per_mol": {"PBEsol": 66}, "bond_Å": {"r²SCAN+rVV10": 1.098, "rev-vdW-DF2": 1.106, "PBEsol": 1.107}, "force_constant_eV_per_Å2": 29.2}, {"assignment": "antisymmetric deformation of CH₃ on Al", "at": "C107 C115", "modes": 4, "harmonic_per_cm": {"r²SCAN+rVV10": 1454, "rev-vdW-DF2": 1412, "PBEsol": 1390}, "range_per_cm": [1433, 1459], "harmonic_with_D_per_cm": 1050, "normal_intensity_km_per_mol": {"r²SCAN+rVV10": 2.2, "rev-vdW-DF2": 2.4, "PBEsol": 3.4}, "in_plane_intensity_km_per_mol": {"PBEsol": 9.3}}, {"assignment": "umbrella of CH₃ on Al", "at": "C107 C115", "modes": 2, "harmonic_per_cm": {"r²SCAN+rVV10": 1190, "rev-vdW-DF2": 1164, "PBEsol": 1135}, "range_per_cm": [1185, 1202], "by_field_per_cm": {"normal": 1202, "in_plane": 1188}, "harmonic_with_D_per_cm": 937, "normal_intensity_km_per_mol": {"r²SCAN+rVV10": 12, "rev-vdW-DF2": 6.6, "PBEsol": 8.5}, "in_plane_intensity_km_per_mol": {"PBEsol": 67}}, {"assignment": "bend of OH on Ga and In", "at": "O103", "modes": 1, "harmonic_per_cm": {"r²SCAN+rVV10": 1034, "rev-vdW-DF2": 1029, "PBEsol": 1040}, "harmonic_with_D_per_cm": 766}, {"assignment": "bend of OH on Ga", "at": "O97", "share_percent": 53, "mixed_with": "bend of OH on two Zn (41%)", "modes": 1, "harmonic_per_cm": {"r²SCAN+rVV10": 933, "rev-vdW-DF2": 956, "PBEsol": 972}, "harmonic_with_D_per_cm": 690}, {"assignment": "bend of OH on two Zn", "at": "O61", "share_percent": 51, "mixed_with": "bend of OH on Ga (46%)", "modes": 1, "harmonic_per_cm": {"r²SCAN+rVV10": 868, "rev-vdW-DF2": 865, "PBEsol": 884}, "harmonic_with_D_per_cm": 654, "normal_intensity_km_per_mol": {"r²SCAN+rVV10": 0.4, "rev-vdW-DF2": 0.1, "PBEsol": 0.0}}, {"assignment": "bend of OH on Ga", "at": "O66", "modes": 1, "harmonic_per_cm": {"r²SCAN+rVV10": 854, "rev-vdW-DF2": 844, "PBEsol": 848}, "harmonic_with_D_per_cm": 622}, {"assignment": "bend of OH on Ga and In", "at": "O82", "modes": 1, "harmonic_per_cm": {"r²SCAN+rVV10": 822, "rev-vdW-DF2": 802, "PBEsol": 795}, "harmonic_with_D_per_cm": 657}, {"assignment": "bend of OH on Al and In", "at": "O100", "share_percent": 69, "modes": 1, "harmonic_per_cm": {"r²SCAN+rVV10": 815, "rev-vdW-DF2": 788, "PBEsol": 784}}, {"assignment": "bend of OH on two Zn", "at": "O61", "share_percent": 58, "mixed_with": "bend of OH on Ga and In (32%)", "modes": 1, "harmonic_per_cm": {"r²SCAN+rVV10": 785, "rev-vdW-DF2": 808, "PBEsol": 831}, "harmonic_with_D_per_cm": 573}, {"assignment": "Ga–O stretch of O on Al, Ga and In", "at": "O76", "share_percent": 35, "mixed_with": "Al–O stretch of O on Al, Ga and In (23%); skeletal bend at In on five O (20%)", "modes": 1, "harmonic_per_cm": {"r²SCAN+rVV10": 780, "rev-vdW-DF2": 743, "PBEsol": 750}, "harmonic_with_D_per_cm": 786, "bond_Å": {"r²SCAN+rVV10": 1.817, "rev-vdW-DF2": 1.828, "PBEsol": 1.818}, "force_constant_eV_per_Å2": 15.9}, {"assignment": "bend of OH on Ga and In", "at": "O103", "share_percent": 50, "mixed_with": "bend of OH on two Zn (34%)", "modes": 1, "harmonic_per_cm": {"r²SCAN+rVV10": 715, "rev-vdW-DF2": 727, "PBEsol": 739}, "harmonic_with_D_per_cm": 523, "normal_intensity_km_per_mol": {"r²SCAN+rVV10": 0.6, "rev-vdW-DF2": 0.1, "PBEsol": 0.2}}, {"assignment": "rock of CH₃ on Al", "at": "C107 C115", "share_percent": 65, "modes": 2, "harmonic_per_cm": {"r²SCAN+rVV10": 702, "rev-vdW-DF2": 684, "PBEsol": 680}, "range_per_cm": [697, 708], "by_field_per_cm": {"normal": 708, "in_plane": 701}}, {"assignment": "antisymmetric Al–C stretch of CH₃ on Al", "at": "C107 C115", "share_percent": 64, "mixed_with": "skeletal bend at Al on two C and two O (15%)", "modes": 1, "harmonic_per_cm": {"r²SCAN+rVV10": 681, "rev-vdW-DF2": 662, "PBEsol": 664}, "bond_Å": {"r²SCAN+rVV10": 1.967, "rev-vdW-DF2": 1.978, "PBEsol": 1.972}, "force_constant_eV_per_Å2": 11.5}, {"assignment": "Ga–O stretch of OH on Ga", "at": "O66", "share_percent": 62, "mixed_with": "motion of the slab's own bonds (24%)", "modes": 1, "harmonic_per_cm": {"r²SCAN+rVV10": 670, "rev-vdW-DF2": 641, "PBEsol": 655}, "harmonic_with_D_per_cm": 678, "bond_Å": {"r²SCAN+rVV10": 1.792, "rev-vdW-DF2": 1.804, "PBEsol": 1.788}, "force_constant_eV_per_Å2": 19.5}, {"assignment": "Ga–O stretch of OH on Ga", "at": "O97", "modes": 1, "harmonic_per_cm": {"r²SCAN+rVV10": 620, "rev-vdW-DF2": 584, "PBEsol": 592}, "bond_Å": {"r²SCAN+rVV10": 1.825, "rev-vdW-DF2": 1.841, "PBEsol": 1.83}, "force_constant_eV_per_Å2": 16.1}, {"assignment": "rock of CH₃ on Al", "at": "C107 C115", "share_percent": 68, "modes": 2, "harmonic_per_cm": {"r²SCAN+rVV10": 602, "rev-vdW-DF2": 585, "PBEsol": 581}, "range_per_cm": [581, 609], "by_field_per_cm": {"normal": 609, "in_plane": 599}, "harmonic_with_D_per_cm": 458}, {"assignment": "symmetric Al–C stretch of CH₃ on Al", "at": "C115", "share_percent": 42, "mixed_with": "rock of CH₃ on Al (24%)", "modes": 1, "harmonic_per_cm": {"r²SCAN+rVV10": 593, "rev-vdW-DF2": 574, "PBEsol": 573}, "normal_intensity_km_per_mol": {"r²SCAN+rVV10": 1.2, "rev-vdW-DF2": 1.2, "PBEsol": 0.1}, "bond_Å": {"r²SCAN+rVV10": 1.966, "rev-vdW-DF2": 1.978, "PBEsol": 1.971}, "force_constant_eV_per_Å2": 11.6}, {"assignment": "Al–O stretch of OH on Al and In", "at": "O100", "share_percent": 37, "mixed_with": "symmetric Al–C stretch of CH₃ on Al (15%)", "modes": 2, "harmonic_per_cm": {"r²SCAN+rVV10": 524, "rev-vdW-DF2": 499, "PBEsol": 508}, "range_per_cm": [517, 550], "by_field_per_cm": {"normal": 546, "in_plane": 523}, "harmonic_with_D_per_cm": 495, "bond_Å": {"r²SCAN+rVV10": 1.857, "rev-vdW-DF2": 1.878, "PBEsol": 1.865}, "force_constant_eV_per_Å2": 8.8}, {"assignment": "In–O stretch of OH on Ga and In", "at": "O82", "share_percent": 55, "mixed_with": "Ga–O stretch of OH on Ga and In (23%)", "coupling_percent": 7, "modes": 1, "harmonic_per_cm": {"r²SCAN+rVV10": 464, "rev-vdW-DF2": 443, "PBEsol": 447}, "harmonic_with_D_per_cm": 416, "normal_intensity_km_per_mol": {"r²SCAN+rVV10": 1.6, "rev-vdW-DF2": 2.3, "PBEsol": 1.9}, "bond_Å": {"r²SCAN+rVV10": 2.101, "rev-vdW-DF2": 2.114, "PBEsol": 2.108}, "force_constant_eV_per_Å2": 9.3}, {"assignment": "bend of OH on Al and In", "at": "O100", "share_percent": 20, "coupling_percent": 5, "modes": 2, "harmonic_per_cm": {"r²SCAN+rVV10": 400, "rev-vdW-DF2": 382, "PBEsol": 386}, "range_per_cm": [387, 408]}, {"assignment": "torsion of OH on Ga", "at": "O97", "modes": 1, "harmonic_per_cm": {"r²SCAN+rVV10": 398, "rev-vdW-DF2": 363, "PBEsol": 426}, "harmonic_with_D_per_cm": 292}, {"assignment": "In–O stretch of OH on Al and In", "at": "O100", "share_percent": 50, "mixed_with": "skeletal bend at Al on two C and two O (18%)", "modes": 1, "harmonic_per_cm": {"r²SCAN+rVV10": 364, "rev-vdW-DF2": 348, "PBEsol": 355}, "normal_intensity_km_per_mol": {"r²SCAN+rVV10": 0.4, "rev-vdW-DF2": 1.5, "PBEsol": 0.6}, "bond_Å": {"r²SCAN+rVV10": 2.182, "rev-vdW-DF2": 2.2, "PBEsol": 2.179}, "force_constant_eV_per_Å2": 5.8}], "strongest_left_out_for_their_coupling": ["bend of OH on Ga and In", "torsion of OH on Ga", "Ga–O stretch of OH on Ga and In", "antisymmetric Zn–O stretch of OH on two Zn", "symmetric Zn–O stretch of OH on two Zn", "In–O stretch of OH on Ga and In"]}, "difference_spectrum": {"about": "r²SCAN+rVV10's harmonic spectrum of the moving groups alone, after the step less before, for a field along the normal, with Gaussian lines 20 cm⁻¹ wide at half height. These are its largest peaks above 1120 cm⁻¹ that come from the bands given, each as the km/mol of one line of the same height. A band that only shifts makes a loss beside a gain, though one of the two can be too low or too weak to be listed. Gases aren't included. Nor are any groups that were held, whose intensities can change by as much or more, as an adsorbate screens or turns them.", "peaks": [{"per_cm": 3839, "mostly": "O–H stretch of OH on Al and In"}, {"per_cm": 3800, "mostly": "O–H stretch of OH on Ga and In"}, {"per_cm": 3773, "mostly": "O–H stretch of OH on Ga and In"}, {"per_cm": 3684, "mostly": "O–H stretch of hydrogen-bonded OH on In and Zn"}, {"per_cm": 3583, "mostly": "O–H stretch of hydrogen-bonded OH on two Zn"}, {"per_cm": 3444, "mostly": "O–H stretch of hydrogen-bonded OH on Ga and In"}, {"per_cm": 3369, "mostly": "O–H stretch of hydrogen-bonded OH on Ga and In"}, {"per_cm": 3058, "mostly": "antisymmetric C–H stretch of CH₃ on Al"}, {"per_cm": 2985, "gain": 5.5, "mostly": "symmetric C–H stretch of CH₃ on Al"}, {"per_cm": 1450, "gain": 2.0, "mostly": "antisymmetric deformation of CH₃ on Al"}, {"per_cm": 1202, "mostly": "umbrella of CH₃ on Al"}], "held_groups": "By PBEsol's forces in fields of ±0.1 V/Å, and with each bond as a local mode, the held bonds' stretches' summed normal intensity goes from 16 to 16 km/mol for 1 O–H."}, "run_times": ["r²SCAN+rVV10 relaxation in VASP, after a rough warm-up in PBEsol, 2 runs (105 to 113 atoms): 3,207 to 5,800 s each on 32 vCPUs (AMD EPYC).", "r²SCAN+rVV10 force constants and dipole derivatives by finite differences in VASP, after a rough warm-up in PBEsol, 19 runs (105 to 113 atoms): 2,916 to 10,560 s each on 32 vCPUs (AMD EPYC, Intel Xeon).", "rev-vdW-DF2 relaxation in VASP, after a rough warm-up in PBEsol, 2 runs (105 to 113 atoms): 3,712 to 6,753 s each on 16 vCPUs (AMD EPYC, Intel Xeon).", "rev-vdW-DF2 force constants and dipole derivatives by finite differences in VASP, after a rough warm-up in PBEsol, 16 runs (105 to 113 atoms): 1,966 to 11,893 s each on 16 vCPUs (AMD EPYC, Intel Xeon).", "PBEsol relaxation in VASP, after a rough warm-up in PBEsol, 2 runs (105 to 113 atoms): 1,062 to 2,163 s each on 16 vCPUs (AMD EPYC).", "PBEsol force constants and dipole derivatives by finite differences in VASP, after a rough warm-up in PBEsol, 16 runs (105 to 113 atoms): 888 to 6,070 s each on 16 vCPUs (AMD EPYC, Intel Xeon).", "PBEsol Born charges by perturbation theory in VASP, after a rough warm-up in PBEsol, 2 runs (105 to 113 atoms): 6,872 to 12,893 s each on 16 vCPUs (Intel Xeon).", "PBEsol forces in two fields along the normal in VASP, after a rough warm-up in PBEsol, 2 runs (105 to 113 atoms): 698 to 842 s each on 16 vCPUs (AMD EPYC)."]}